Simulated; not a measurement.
{"property": "XPS core-level shifts at a defect", "host": "bixbyite In₂O₃", "formula": "In2O3", "space_group": "Ia-3", "defect": "Zr on a site of In next to a vacancy of In", "symbol": "Zr_In–v_In(-2)", "charge": -2, "series": ["Core-level shifts of Zr in bixbyite In₂O₃", "Core-level shifts of the host's atoms around a guest on a site of In next to a vacancy of In in bixbyite In₂O₃"], "method": "Every value is calculated by DFT, and not measured, in the plane-wave PAW program VASP 6.6.1. The cell has 160 sites, on a lattice from r²SCAN in our DFT code, with one mean-value k-point, a cutoff of 410 eV and the PAW files In_d, O and Zr_sv. The start is the lowest state of this charge in an earlier search of many sites, shapes and spins, in r²SCAN and HSE06. Its relaxation is in the meta-GGA r²SCAN, as a closed shell. That state's bonds, charges and core levels are used to choose at most three atoms, within 5.5 Å of the defect. On that structure, r²SCAN, the screened hybrid HSE06 and the GGA PBEsol give each one's binding energy as the difference of two total energies (ΔSCF), without and with a whole core hole. Its electron leaves the cell, the valence electrons relax, and the atoms and the other core electrons are held. The hole has no spin, and there is no spin–orbit coupling. Such an energy holds a constant of the PAW file, so only its shift is given, from a reference in the same supercell. Our own code aligns each cell with the perfect one by its far atoms' core levels, and takes out the potential of a charged defect's images, as Kumagai and Oba's point charges (Phys. Rev. B 89, 195205) in the crystal's calculated static permittivity. Bader charges are from critic2, with the smooth valence density summed in the whole density's basins, so they can differ from all-electron ones. The warm-ups start from neutral atoms' density, which in a charged cell draws a harmless warning from VASP's mixer (BRMIX).", "definitions": "A positive shift is to a higher binding energy. It's that between two peaks of one sample, with one Fermi level, in the limit of few defects. A defect that moves the Fermi level also moves all the peaks together, which isn't counted. A charged defect's own potential is counted, with no screening by free carriers or by a nearby defect of the other sign. The initial-state part is from the Kohn–Sham core level in the ground state, and the screening part is the rest, which is negative where the electrons screen the hole better than at the reference. The final state is the one that an SCF with a closed shell reached, and there are no satellites, widths or intensities. Few atoms lie beside a dilute defect, so a shift doesn't show that its peak could be seen. A small v is a vacancy.", "lab_check": "This method missed its lab check, whose mark was a mean miss of 25%. On 36 shifts of a host's atom with one or two known bonds changed, r²SCAN's mean miss was 0.63 eV, or 56% of the measured shifts' mean size (59% in HSE06 and 52% in PBEsol). Of the 34 that were measured at 0.3 eV or more, it gave 33 the right sign and 1 almost no shift, but it gave the smaller shift of Si–H in silicon the wrong sign. All are lines of O, C, Si, Ge or As, so no metal's line was checked, and none was measured at a lone defect in a bulk crystal. They are of the same bond at a surface, at an interface or in a film, where its strain, screening and charge differ. Our shift was too large in 13 of the 14 where our defect was charged (mostly O–H), and too small in 15 of the 22 where it was neutral. On 6 shifts between two forms of a guest, mostly in heavily doped or implanted samples, r²SCAN's mean miss was 2.55 eV (89%), with every sign right. Most of that miss is from two shifts in SiO₂ between forms of opposite charge, which it made about 2.5 times too large.", "known_error": "In our tests in r²SCAN, a cell about twice as large moved 35 shifts at 16 charged defects by a mean 0.02 eV (1.5% of their mean size) and at most 0.08, and 12 shifts at 6 neutral ones by a mean 0.04 eV (6%) and at most 0.15, at a deep defect in silicon. A cutoff of 600 eV with harder PAW files for the light elements moved 20 shifts by a mean 0.01 eV (0.7%). Like atoms' core levels in the perfect cells differ by up to 0.04 eV, and mostly by under 0.01, so a shift of under 0.1 eV means little. Searching 61 defects again, with three times the random moves, found a lower state at 7 of their 183 stable charges (4%).", "lines": [{"line": "Zr 3d", "atom": "Zr1", "which": "the defect's own Zr", "neighbours_in_r²SCAN": "6 O at 1.98 to 2.26 Å", "Bader_charge_in_r²SCAN_e": 2.62, "against": "the line of Zr_In(+1) in the same crystal", "shift_eV": {"r²SCAN": -1.34, "HSE06": -1.37, "PBEsol": -1.28}, "agreement_between_methods": "The three methods agree on the sign. They span 0.09 eV, or 7% of their mean size.", "parts_in_r²SCAN_eV": {"initial_state": -1.37, "screening": 0.03}, "alignment_and_images_included_in_r²SCAN_eV": -1.0, "reference_sites_in_r²SCAN": [{"neighbours": "6 O at 2.07 to 2.19 Å", "Bader_charge_e": 2.64}]}, {"line": "O 1s", "atom": "O3", "which": "the O whose bonds the defect changes most, or one of several such, which is on or near a site of its own, 2.1 Å from the nearest part of the defect", "neighbours_in_r²SCAN": "1 Zr at 2.06 Å and 2 In at 2.07 to 2.11 Å", "Bader_charge_in_r²SCAN_e": -1.28, "against": "the line of O in the perfect crystal", "shift_eV": {"r²SCAN": -1.03, "HSE06": -1.05, "PBEsol": -1.01}, "agreement_between_methods": "The three methods agree on the sign. They span 0.04 eV, or 4% of their mean size.", "parts_in_r²SCAN_eV": {"initial_state": -1.22, "screening": 0.19}, "alignment_and_images_included_in_r²SCAN_eV": -0.71, "reference_sites_in_r²SCAN": [{"neighbours": "4 In at 2.13 to 2.23 Å", "Bader_charge_e": -1.29}]}, {"line": "O 1s", "atom": "O11", "which": "of the O at and around the defect, the one with the largest initial-state shift, which is on or near a site of its own, 2.5 Å from the nearest part of the defect", "neighbours_in_r²SCAN": "3 In at 2.04 to 2.13 Å", "Bader_charge_in_r²SCAN_e": -1.25, "against": "the line of O in the perfect crystal", "shift_eV": {"r²SCAN": -1.5, "HSE06": -1.54, "PBEsol": -1.43}, "agreement_between_methods": "The three methods agree on the sign. They span 0.11 eV, or 7% of their mean size.", "parts_in_r²SCAN_eV": {"initial_state": -1.59, "screening": 0.09}, "alignment_and_images_included_in_r²SCAN_eV": -0.67, "reference_sites_in_r²SCAN": [{"neighbours": "4 In at 2.13 to 2.23 Å", "Bader_charge_e": -1.29}]}], "structure_in_r²SCAN": {"shape": "One Zr lies on a 6-fold site of In, with 6 O at 1.98 to 2.26 Å. A 6-fold site of In is empty, 3.29 Å from the Zr. The empty site of In is of kind 1 of 2, which has 6 O at 2.18 Å in the perfect crystal. The site of In that holds Zr is of kind 2 of 2, which has 6 O at 2.13 to 2.23 Å in the perfect crystal.", "largest_force_eV_per_Å": 0.03, "triplet_above_the_closed_shell_at_this_structure_and_k_point_eV": 2.16, "nearest_and_most_shifted_atoms": {"columns": "atom, x, y and z (Å from the defect's middle), Bader charge (e), and initial-state shift (eV; In 3d, O 1s and Zr 3d) from its own site in the perfect crystal, or for one of the defect's own atoms from its reference", "rows": ["Zr1 1.085 -0.018 -1.236 +2.62 -1.37", "O2 0.578 1.415 0.031 -1.27 -1.07", "O3 0.164 -1.589 -0.276 -1.28 -1.22", "O4 2.711 -0.851 -0.233 -1.32 -0.65", "O5 2.627 0.914 -2.410 -1.33 -0.54", "O6 0.368 -1.263 -2.905 -1.33 -0.64", "O7 -0.106 1.406 -2.531 -1.32 -0.71", "O8 -2.518 1.155 -0.358 -1.25 -1.50", "O9 -2.231 1.618 2.697 -1.25 -1.59", "O10 0.376 -1.139 2.831 -1.25 -1.51", "O11 -2.679 -1.447 2.389 -1.25 -1.59", "In12 -3.575 2.174 1.208 +1.93 -0.98", "In13 -3.241 0.049 3.727 +1.93 -1.00", "In14 -1.124 -2.480 3.406 +1.93 -0.99", "In15 -1.079 2.529 -0.942 +1.94 -0.77", "In16 1.422 -2.174 1.314 +1.93 -0.81"]}, "references": {"Zr_In(+1)": "One Zr lies on a 6-fold site of In, with 6 O at 2.07 to 2.19 Å. The site of In that holds Zr is of kind 2 of 2, which has 6 O at 2.13 to 2.23 Å in the perfect crystal."}, "primitive_cell_Å": ["5.0785 5.0785 5.0785", "5.0785 -5.0785 -5.0785", "-5.0785 5.0785 -5.0785"], "supercell_matrix": [[-1, 1, 0], [-1, -1, -2], [-1, -2, -1]], "nearest_image_Å": 14.4}, "run_times": ["r²SCAN relaxation in VASP, with core levels and a triplet's single point, 2 runs (159 to 160 atoms): 989 to 2,083 s each on 16 vCPUs (AMD EPYC, Intel Xeon).", "r²SCAN relaxation of the perfect cell in VASP, with core levels and Bader charges (160 atoms): 545 s on 16 vCPUs (AMD EPYC).", "r²SCAN single point in VASP, and its Bader charges in critic2, 3 runs (159 to 160 atoms): 381 to 965 s each on 16 vCPUs (AMD EPYC).", "r²SCAN single points without a core hole and with each, in VASP, from a semilocal warm-up, 3 runs (159 to 160 atoms): 1,473 to 2,361 s each on 16 vCPUs (AMD EPYC).", "HSE06 single point without a core hole, in VASP, from a semilocal warm-up, 3 runs (159 to 160 atoms): 1,614 to 2,880 s each on 16 vCPUs (AMD EPYC, Intel Xeon).", "HSE06 single point with a core hole, in VASP, from a semilocal warm-up, 5 runs (159 to 160 atoms): 1,765 to 4,071 s each on 16 vCPUs (AMD EPYC, Intel Xeon).", "PBEsol single points without a core hole and with each, in VASP, from a semilocal warm-up, 3 runs (159 to 160 atoms): 446 to 1,286 s each on 16 vCPUs (AMD EPYC, Intel Xeon).", "PBEsol single point without a core hole, in VASP, from a semilocal warm-up (160 atoms): 215 s on 16 vCPUs (AMD EPYC)."]}